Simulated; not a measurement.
{"formula": "UPS", "space_group": "P4/nmm", "property": "Bader charges", "method": {"name": "r²SCAN, with Bader's analysis of the density", "program": "our DFT code", "known_error": "In our tests on over 100 crystals, our DFT code's and VASP's mean charges of an element differed by 0.01 e in the median, and by about 0.3 e at most, in perchlorates, where our DFT code's match a calculation with all the electrons."}, "notes": ["A Bader charge is not an oxidation state: in a salt it's usually smaller, and in an alloy it also counts how the atoms share the space.", "Our own script averages the atoms' charges, and gives any maximum of the density on a bond between two like atoms of a non-metal or metalloid to those atoms.", "Electrons between the atoms, as in an electride, count as an atom's unless the density has a maximum there.", "The values leave out spin–orbit coupling.", "The remaining notes are on the crystal's structure and ground state.", "A real form can lie above another if it is made at high pressure or temperature. DFT can also misrank two forms, as r²SCAN puts rutile above anatase, and hcp Co above bcc.", "A partly filled 5f shell has several states in r²SCAN, and a calculation can end in one that is up to 0.1 eV per atom above the lowest, with another gap and another ranking of the magnetic orders. In our tests, r²SCAN's volumes for metals with moments on uranium ran from 4% too small to 7% too large.", "DFT can miss strong correlation in the 5f bands of uranium, so the real states at the Fermi level may be quite different.", "r²SCAN can give a metal moments that are too large, or that the real one lacks, and can choose the wrong order."], "caution": "The crystal's structure or ground state is in some doubt; see the notes after the results.", "structure": {"origin_choice": 2, "cell": {"a": 3.805, "c": 8.289}, "sites": [["U", "2c", 0.25, 0.25, 0.2703], ["P", "2a", 0.75, 0.25, 0], ["S", "2c", 0.25, 0.25, 0.6301]], "relaxed_in": "r²SCAN", "starting_structure": "a measured one from the Crystallography Open Database"}, "values": {"mean_charges_e": {"U": 1.86, "P": -0.66, "S": -1.2}, "mean_basin_volumes_Å3": {"U": 18.8, "P": 19.0, "S": 22.2}}, "ground_state": {"method": "r²SCAN", "program": "our DFT code", "energy_above_hull_meV_per_atom": 21, "magnetic_order": "ferromagnetic", "kind_of_order_is_decided_in_this_method": false}, "notes_on_the_results": {"notes": ["The remaining notes are on the crystal's structure and ground state.", "The crystal lies 21 meV per atom above another structure of this formula, one from our own calculations in space group I4mm.", "The ground state's moments on uranium are the spins alone, without the orbital moments that spin–orbit coupling brings. The real moments on uranium, and their order, may be quite different, and in many such metals they vanish.", "The magnetic order is undecided, since the lowest states are too close to rank with confidence.", "Spin–orbit coupling takes the ground state's density of states at the Fermi level from 0.46 to 0.60 per eV per atom."]}, "run_times": {"this_property": ["Our DFT code, r²SCAN single point with Bader charges (6 atoms, 784 k-points, spin-polarised): 50 s on 4 vCPUs (AMD EPYC)."]}}